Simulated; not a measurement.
{"formula": "Rb2PdBr6", "space_group": "Fm-3m", "property": "lattice thermal conductivity", "of": {"temperature_K": 300}, "method": {"name": "the phonons' Boltzmann equation with three-phonon, four-phonon and isotope scattering, and wave-like tunnelling between branches, on forces from r²SCAN+rVV10", "program": "The DFT code, phono3py 4.13 and FourPhonon 1.3, with our own scripts for the force constants", "known_error": "In our tests near 300 K, some in PBEsol, crystals that were too anharmonic for this method or had imaginary modes came out at 0.3 to 4 times the measured value."}, "notes": ["The crystal is taken as perfectly ordered, and any mixing of its elements on one kind of site, as in a solid solution, would usually lower the conductivity, and greatly if their masses differ widely.", "Wavevectors q are in the reciprocal axes of the conventional cell."], "caution": "Some of these results are doubtful; see the notes after them.", "values": {"conductivity_W_per_m_K": null}, "structure": {"cell": {"a": 10.308}, "sites": [["Rb", "8c", 0.25, 0.25, 0.25], ["Pd", "4a", 0, 0, 0], ["Br", "24e", 0.241, 0, 0]], "relaxed_in": "r²SCAN+rVV10", "starting_structure": "a calculated one from the Materials Project"}, "ground_state": {"method": "r²SCAN+rVV10", "program": "dft", "energy_above_hull_meV_per_atom": 0, "magnetic_order": "none"}, "notes_on_the_results": {"notes": ["The conductivity isn't settled, since at 300 K the calculated widths of its phonons are on average 8.8% of their frequencies, and we trust this perturbation theory only up to 8%. The fitted force constants give no imaginary phonon.", "The solution itself came to 0.41 W/(m K), as a mean over directions. That and the figures below may be far off, and count as no values. In our tests, crystals that were too anharmonic mostly came out at 0.4 to 0.9 times their measured conductivities, but CuI at 4 times. The force constants were fitted to the forces in 56 randomly displaced supercells, with Born charges found by perturbation theory with r²SCAN.", "The heat capacity is 1.32 MJ/(m³ K). In displacements as large as classical thermal motion's, the cubic forces are 22% of the harmonic ones. The strongest bonds set that figure, which says little of a loosely held atom. Over all the modes, most of which carry little heat, the phonons' widths are on average 8.8% of their frequencies. Four-phonon collisions make 23% of the scattering of those that carry the heat.", "Half of the heat is carried by phonons below 22 cm⁻¹, and nine tenths below 55, in a spectrum that reaches 261 and whose widest gap runs from 195 to 245. Half is carried by free paths of over 7.6 nm, in modes that hold 0.81% of the heat capacity. Half is carried by phonons that are faster than 1.5 km/s, and half by those that live longer than 3.5 ps. These medians follow whichever modes still carry the heat, so more scattering can raise them.", "By frequency, in steps of 20 cm⁻¹ from zero, the shares of the heat are 46, 30, 14, 2, 2 and 1%, with 5% above 120. By branch, counted from the lowest at each wavevector, the first 6 carry 24, 24, 25, 4, 2 and 12%, and the other 21 together 10%.", "These are the 8 modes with the largest shares of the heat on this mesh of 1,331 wavevectors, each with its number of equivalent wavevectors, its frequency, speed and lifetime, and their joint share: branch 3 at q = (1/11, 1/11, 1/11), ×8, 14 cm⁻¹, 2.7 km/s, 26 ps, 9.3%; branch 3 at q = (2/11, 0, 0), ×6, 14 cm⁻¹, 2.4 km/s, 37 ps, 7.5%; branch 1 at q = (3/11, 1/11, 1/11), ×24, 14 cm⁻¹, 1.5 km/s, 17 ps, 4.2%; branch 1 at q = (1/11, 1/11, 1/11), ×8, 7 cm⁻¹, 1.3 km/s, 36 ps, 3.2%; branch 2 at q = (1/11, 1/11, 1/11), ×8, 7 cm⁻¹, 1.3 km/s, 36 ps, 3.2%; branch 2 at q = (3/11, 1/11, 1/11), ×24, 15 cm⁻¹, 1.5 km/s, 13 ps, 3.0%; branch 1 at q = (2/11, 2/11, 0), ×12, 10 cm⁻¹, 1.2 km/s, 31 ps, 2.5%; branch 2 at q = (2/11, 2/11, 0), ×12, 14 cm⁻¹, 1.6 km/s, 16 ps, 2.4%. The modes nearest Γ also stand for the longer waves that the mesh misses, so their shares, and those of the lowest frequencies, depend on the mesh. The four-phonon rates are sampled at random, so the lifetime and share of a mode that is scattered mostly that way can be far off.", "It would be 31% higher without four-phonon scattering, 1% higher with one isotope of each element, and 1% lower by relaxation times, which treat every collision as resisting the flow. Tunnelling between modes gives 20% of it, or 0.08 W/(m K), which is left out of the shares of the heat above. Our own correction for the longest sound waves, which phono3py's mesh samples poorly, gives 10% of the conductivity. In grains of 100 nm, whose walls scatter every phonon, it is 0.35 W/(m K), or 85% as much. That includes 0.08 W/(m K) of tunnelling, which was calculated again with the walls' scattering added to the modes' widths. Of the heat in those grains, tunnelling aside, half is carried below 27 cm⁻¹ and nine tenths below 67, and the lowest three branches carry 67%. Tunnelling isn't calculated again for the mean values without four-phonon scattering and with one isotope of each element, but is held at 0.08 W/(m K).", "By the fitted force constants, the lowest optical mode at Γ is 30 cm⁻¹, with 100% of its kinetic energy on Br; and the lowest mode of the waves that double the cell, at L, is 27 cm⁻¹, moving the atoms mostly across the wavevector, with 69% of its kinetic energy on Br, 15% on Rb and 15% on Pd. Under 40 cm⁻¹ the fit can be off by tens of cm⁻¹, and can hide a weak instability. A mode can be low because its atoms are heavy, so these shares needn't show which atom is held most loosely.", "At 300 K its phonons are strongly damped. Heat then also shifts their frequencies, which is left out, and can change the value by a third or more.", "A separate calculation of its harmonic spectrum, by frozen waves, found no imaginary mode at its own wavevectors.", "The remaining notes are on the crystal's structure and ground state.", "In our tests on compounds of Rh, Ir, Pd, Pt or Au with oxygen or a halogen, so narrow a gap in r²SCAN+rVV10 was typically 45 to 65% narrower than HSE06's, which may itself be too wide."]}, "run_times": {"this_property": ["Drawing of randomly displaced supercells: 1 s on 4 vCPUs (AMD EPYC).", "r²SCAN+rVV10 single point, 60 runs: from 8 s (27 atoms, 9 k-points) to 23 s (27 atoms, 32 k-points) on 16 vCPUs (AMD EPYC), summing to 14 min.", "r²SCAN DFPT permittivity and Born charges with their ground state (9 atoms, 5×5×5 k-mesh, further k-points of its own for the field's response): 14 s on 16 vCPUs (AMD EPYC).", "phono3py and FourPhonon, phonon Boltzmann transport with three-phonon scattering and randomly sampled four-phonon processes, after a fit of force constants to given forces (9 atoms, 1,331 three-phonon q-points): 77 s on 16 vCPUs (Intel Xeon).", "Together these used 4.0 vCPU-hours."]}}